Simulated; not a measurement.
{"material": "amorphous Pr₀.₈Be₀.₂O₀.₈₅N₀.₃₇ on GaN", "family": "amorphous insulators on GaN and silicon carbide", "design": {"channel": "GaN", "host": "Pr", "guest": "Be", "share": 0.2, "nitrogen": 0.3}, "what": "one periodic stack of amorphous Pr₀.₈Be₀.₂O₀.₈₅N₀.₃₇ and GaN(0001), with two interfaces", "formula": "Be10Ga120Pr40H18N140O49", "method": "Quenched from the melt with the learned potential PET-MAD, and partly relaxed in r²SCAN (our DFT code) with the channel's inner planes held. The barriers use this stack's line-up, HSE06 edges for the channel, and dielectric-dependent PBE0 edges for the vibrating glass. The channel is two mirrored halves, whose backs are capped with hydrogen and face each other across a gap.", "check_against_measurements": {"summary": "Barriers for holes were compared with 18 photoemission values from three groups, mostly of simple oxides on GaN. A change of insulator within one group's values was 0.63 eV off, against 1.03 eV for predicting no change, but among the metal oxides alone it was hardly better than predicting no change. Barriers for electrons failed the same check (1.6 eV off, no better than no change), and oxynitrides, the interface's own dipole and the other properties are unchecked.", "properties": {"barrier for holes": {"bar": "missed, with an error in a change of 0.63 eV, where 0.5 was allowed and predicting no change gives 1.03", "least_change_taken_as_resolved": "0.65 eV"}}, "failed": {"barrier for electrons": "an error in a change of 1.63 eV, against a bar of 0.50 and 1.60 for predicting no change"}}, "known_limit": "Against 12 measured cases on GaN and SiC, ten of this method's conduction edges were within about 0.8 eV, as often high as low. MgO's was about 3 eV too low, and that of an oxide of Al and Ti 1.5 eV too high. So a change in the barrier for electrons between insulators was no better than predicting none. Where our DFT code holds a lanthanide's 4f shell in the core, it uses pslibrary's PAW files with an added f projector. That projector was set by agreement with VASP, so a repeat in VASP isn't wholly independent.", "caveats": ["The learned potential treated Pr as La. DFT has Pr with its 4f shell in the core, so the edges leave out any 4f levels.", "By our own rule, a cell is partly crystallised if its cations' strongest Bragg peak is over half a perfect crystal's. Glassy ones have 0.15 to 0.4 of it, and some lie between.", "The hybrid's gaps of these glasses can miss those of real films by about 2 eV either way. Silica's is 9.9 eV against a measured 8.9 (Afanas'ev and Stesmans, 2000), and MgO's barriers on GaN are 2.3 eV for holes and 0.1 for electrons, against a measured 1.2 and 2.8 (Supardan and colleagues, 2019)."], "quench_ps": 13.8, "partly_crystallised": false, "strongest_bragg_peak_of_the_cations": 0.263, "barriers_ev": {"electrons": 0.302, "holes": -0.24}, "r2scan_gap_at_one_k_point_ev": 1.718, "largest_force_left_ev_angstrom": 0.913, "structure_from_learned_potential": {"lattice_angstrom": [[9.567, 5.524, 0.0], [-9.567, 5.524, 0.0], [0.0, 0.0, 49.762]], "sites_fractional": [["Ga", 0.0049, 0.4984, 0.5568], ["Ga", 0.1516, 0.8212, 0.5634], ["Ga", 0.0011, 0.9964, 0.5625], ["Ga", 0.178, 0.336, 0.5671], ["Ga", 0.3374, 0.6686, 0.5658], ["Ga", 0.3293, 0.1573, 0.5683], ["Ga", 0.5187, 0.5012, 0.5616], ["Ga", 0.6702, 0.8349, 0.5603], ["Ga", 0.5059, 0.001, 0.5673], ["Ga", 0.6695, 0.3516, 0.5639], ["Ga", 0.8182, 0.6529, 0.5626], ["Ga", 0.8353, 0.1669, 0.5647], ["N", 0.1716, 0.6647, 0.5504], ["N", 0.3297, 0.9906, 0.5535], ["N", 0.169, 0.166, 0.5522], ["N", 0.3438, 0.5029, 0.553], ["N", 0.5012, 0.8353, 0.5515], ["N", 0.4916, 0.3218, 0.5504], ["N", 0.6672, 0.6707, 0.5477], ["N", 0.8368, 0.0049, 0.5496], ["N", 0.6696, 0.1757, 0.554], ["N", 0.8419, 0.5, 0.5487], ["N", 0.9883, 0.8243, 0.5504], ["N", 0.0067, 0.3313, 0.5525], ["Ga", 0.1693, 0.6684, 0.5108], ["Ga", 0.3337, 0.0, 0.5132], ["Ga", 0.1684, 0.1673, 0.5126], ["Ga", 0.3347, 0.5005, 0.5126], ["Ga", 0.4995, 0.8339, 0.512], ["Ga", 0.4976, 0.3305, 0.5114], ["Ga", 0.6666, 0.6672, 0.5097], ["Ga", 0.8343, 0.0007, 0.511], ["Ga", 0.6664, 0.1675, 0.5128], ["Ga", 0.833, 0.4999, 0.5099], ["Ga", 0.9983, 0.8323, 0.5113], ["Ga", 0.001, 0.3307, 0.5115], ["N", 0.0, 0.5, 0.4988], ["N", 0.1667, 0.8333, 0.4988], ["N", 0.0, 0.0, 0.4988], ["N", 0.1667, 0.3333, 0.4988], ["N", 0.3333, 0.6667, 0.4988], ["N", 0.3333, 0.1667, 0.4988], ["N", 0.5, 0.5, 0.4988], ["N", 0.6667, 0.8333, 0.4988], ["N", 0.5, 0.0, 0.4988], ["N", 0.6667, 0.3333, 0.4988], ["N", 0.8333, 0.6667, 0.4988], ["N", 0.8333, 0.1667, 0.4988], ["Ga", 0.0, 0.5, 0.4595], ["Ga", 0.1667, 0.8333, 0.4595], ["Ga", 0.0, 0.0, 0.4595], ["Ga", 0.1667, 0.3333, 0.4595], ["Ga", 0.3333, 0.6667, 0.4595], ["Ga", 0.3333, 0.1667, 0.4595], ["Ga", 0.5, 0.5, 0.4595], ["Ga", 0.6667, 0.8333, 0.4595], ["Ga", 0.5, 0.0, 0.4595], ["Ga", 0.6667, 0.3333, 0.4595], ["Ga", 0.8333, 0.6667, 0.4595], ["Ga", 0.8333, 0.1667, 0.4595], ["N", 0.1667, 0.6667, 0.4466], ["N", 0.3333, 1.0, 0.4466], ["N", 0.1667, 0.1667, 0.4466], ["N", 0.3333, 0.5, 0.4466], ["N", 0.5, 0.8333, 0.4466], ["N", 0.5, 0.3333, 0.4466], ["N", 0.6667, 0.6667, 0.4466], ["N", 0.8333, 1.0, 0.4466], ["N", 0.6667, 0.1667, 0.4466], ["N", 0.8333, 0.5, 0.4466], ["N", 0.0, 0.8333, 0.4466], ["N", 1.0, 0.3333, 0.4466], ["Ga", 0.1667, 0.6667, 0.4073], ["Ga", 0.3333, 1.0, 0.4073], ["Ga", 0.1667, 0.1667, 0.4073], ["Ga", 0.3333, 0.5, 0.4073], ["Ga", 0.5, 0.8333, 0.4073], ["Ga", 0.5, 0.3333, 0.4073], ["Ga", 0.6667, 0.6667, 0.4073], ["Ga", 0.8333, 1.0, 0.4073], ["Ga", 0.6667, 0.1667, 0.4073], ["Ga", 0.8333, 0.5, 0.4073], ["Ga", 0.0, 0.8333, 0.4073], ["Ga", 1.0, 0.3333, 0.4073], ["N", 0.0, 0.5, 0.3944], ["N", 0.1667, 0.8333, 0.3944], ["N", 0.0, 0.0, 0.3944], ["N", 0.1667, 0.3333, 0.3944], ["N", 0.3333, 0.6667, 0.3944], ["N", 0.3333, 0.1667, 0.3944], ["N", 0.5, 0.5, 0.3944], ["N", 0.6667, 0.8333, 0.3944], ["N", 0.5, 0.0, 0.3944], ["N", 0.6667, 0.3333, 0.3944], ["N", 0.8333, 0.6667, 0.3944], ["N", 0.8333, 0.1667, 0.3944], ["Ga", 0.0, 0.5, 0.3551], ["Ga", 0.1667, 0.8333, 0.3551], ["Ga", 0.0, 0.0, 0.3551], ["Ga", 0.1667, 0.3333, 0.3551], ["Ga", 0.3333, 0.6667, 0.3551], ["Ga", 0.3333, 0.1667, 0.3551], ["Ga", 0.5, 0.5, 0.3551], ["Ga", 0.6667, 0.8333, 0.3551], ["Ga", 0.5, 0.0, 0.3551], ["Ga", 0.6667, 0.3333, 0.3551], ["Ga", 0.8333, 0.6667, 0.3551], ["Ga", 0.8333, 0.1667, 0.3551], ["N", 0.1667, 0.6667, 0.3422], ["N", 0.3333, 1.0, 0.3422], ["N", 0.1667, 0.1667, 0.3422], ["N", 0.3333, 0.5, 0.3422], ["N", 0.5, 0.8333, 0.3422], ["N", 0.5, 0.3333, 0.3422], ["N", 0.6667, 0.6667, 0.3422], ["N", 0.8333, 1.0, 0.3422], ["N", 0.6667, 0.1667, 0.3422], ["N", 0.8333, 0.5, 0.3422], ["N", 0.0, 0.8333, 0.3422], ["N", 1.0, 0.3333, 0.3422], ["H", 0.3333, 1.0, 0.3217], ["H", 0.1667, 0.1667, 0.3217], ["H", 0.3333, 0.5, 0.3217], ["H", 0.5, 0.8333, 0.3217], ["H", 0.6667, 0.6667, 0.3217], ["H", 0.6667, 0.1667, 0.3217], ["H", 0.8333, 0.5, 0.3217], ["H", 0.0, 0.8333, 0.3217], ["H", 1.0, 0.3333, 0.3217], ["Ga", 0.9972, 0.4983, 0.9971], ["Ga", 0.171, 0.8324, 0.9985], ["Ga", 0.0008, 0.0005, 0.0087], ["Ga", 0.1653, 0.3361, 0.0003], ["Ga", 0.3428, 0.6652, 0.9959], ["Ga", 0.3298, 0.1681, 0.9988], ["Ga", 0.5142, 0.5052, 0.9991], ["Ga", 0.6787, 0.8383, 0.9972], ["Ga", 0.5038, 0.9984, 0.9998], ["Ga", 0.6604, 0.325, 0.0018], ["Ga", 0.8354, 0.665, 0.0001], ["Ga", 0.8309, 0.1675, 0.0027], ["N", 0.1711, 0.6654, 0.0109], ["N", 0.3344, 0.0003, 0.0109], ["N", 0.1666, 0.1697, 0.0137], ["N", 0.3393, 0.4991, 0.0117], ["N", 0.5072, 0.8328, 0.0113], ["N", 0.4959, 0.3306, 0.013], ["N", 0.6747, 0.6733, 0.0136], ["N", 0.8348, 0.0022, 0.0141], ["N", 0.6635, 0.1622, 0.015], ["N", 0.8303, 0.4961, 0.0127], ["N", 0.005, 0.8336, 0.0131], ["N", 0.9992, 0.3364, 0.0129], ["Ga", 0.1679, 0.6658, 0.0508], ["Ga", 0.3337, 0.0, 0.0514], ["Ga", 0.1694, 0.1697, 0.0533], ["Ga", 0.3352, 0.5012, 0.0513], ["Ga", 0.5007, 0.8325, 0.051], ["Ga", 0.4995, 0.3336, 0.0521], ["Ga", 0.6674, 0.6676, 0.0522], ["Ga", 0.8305, 0.9993, 0.0535], ["Ga", 0.6655, 0.1659, 0.0533], ["Ga", 0.8334, 0.4992, 0.0519], ["Ga", 0.0007, 0.8307, 0.0531], ["Ga", 0.0003, 0.3349, 0.0522], ["N", 0.0, 0.5, 0.0651], ["N", 0.1667, 0.8333, 0.0651], ["N", 0.0, 0.0, 0.0651], ["N", 0.1667, 0.3333, 0.0651], ["N", 0.3333, 0.6667, 0.0651], ["N", 0.3333, 0.1667, 0.0651], ["N", 0.5, 0.5, 0.0651], ["N", 0.6667, 0.8333, 0.0651], ["N", 0.5, 0.0, 0.0651], ["N", 0.6667, 0.3333, 0.0651], ["N", 0.8333, 0.6667, 0.0651], ["N", 0.8333, 0.1667, 0.0651], ["Ga", 0.0, 0.5, 0.1044], ["Ga", 0.1667, 0.8333, 0.1044], ["Ga", 0.0, 0.0, 0.1044], ["Ga", 0.1667, 0.3333, 0.1044], ["Ga", 0.3333, 0.6667, 0.1044], ["Ga", 0.3333, 0.1667, 0.1044], ["Ga", 0.5, 0.5, 0.1044], ["Ga", 0.6667, 0.8333, 0.1044], ["Ga", 0.5, 0.0, 0.1044], ["Ga", 0.6667, 0.3333, 0.1044], ["Ga", 0.8333, 0.6667, 0.1044], ["Ga", 0.8333, 0.1667, 0.1044], ["N", 0.1667, 0.6667, 0.1172], ["N", 0.3333, 1.0, 0.1172], ["N", 0.1667, 0.1667, 0.1172], ["N", 0.3333, 0.5, 0.1172], ["N", 0.5, 0.8333, 0.1172], ["N", 0.5, 0.3333, 0.1172], ["N", 0.6667, 0.6667, 0.1172], ["N", 0.8333, 1.0, 0.1172], ["N", 0.6667, 0.1667, 0.1172], ["N", 0.8333, 0.5, 0.1172], ["N", 0.0, 0.8333, 0.1172], ["N", 1.0, 0.3333, 0.1172], ["Ga", 0.1667, 0.6667, 0.1566], ["Ga", 0.3333, 1.0, 0.1566], ["Ga", 0.1667, 0.1667, 0.1566], ["Ga", 0.3333, 0.5, 0.1566], ["Ga", 0.5, 0.8333, 0.1566], ["Ga", 0.5, 0.3333, 0.1566], ["Ga", 0.6667, 0.6667, 0.1566], ["Ga", 0.8333, 1.0, 0.1566], ["Ga", 0.6667, 0.1667, 0.1566], ["Ga", 0.8333, 0.5, 0.1566], ["Ga", 0.0, 0.8333, 0.1566], ["Ga", 1.0, 0.3333, 0.1566], ["N", 0.0, 0.5, 0.1694], ["N", 0.1667, 0.8333, 0.1694], ["N", 0.0, 0.0, 0.1694], ["N", 0.1667, 0.3333, 0.1694], ["N", 0.3333, 0.6667, 0.1694], ["N", 0.3333, 0.1667, 0.1694], ["N", 0.5, 0.5, 0.1694], ["N", 0.6667, 0.8333, 0.1694], ["N", 0.5, 0.0, 0.1694], ["N", 0.6667, 0.3333, 0.1694], ["N", 0.8333, 0.6667, 0.1694], ["N", 0.8333, 0.1667, 0.1694], ["Ga", 0.0, 0.5, 0.2088], ["Ga", 0.1667, 0.8333, 0.2088], ["Ga", 0.0, 0.0, 0.2088], ["Ga", 0.1667, 0.3333, 0.2088], ["Ga", 0.3333, 0.6667, 0.2088], ["Ga", 0.3333, 0.1667, 0.2088], ["Ga", 0.5, 0.5, 0.2088], ["Ga", 0.6667, 0.8333, 0.2088], ["Ga", 0.5, 0.0, 0.2088], ["Ga", 0.6667, 0.3333, 0.2088], ["Ga", 0.8333, 0.6667, 0.2088], ["Ga", 0.8333, 0.1667, 0.2088], ["N", 0.1667, 0.6667, 0.2216], ["N", 0.3333, 1.0, 0.2216], ["N", 0.1667, 0.1667, 0.2216], ["N", 0.3333, 0.5, 0.2216], ["N", 0.5, 0.8333, 0.2216], ["N", 0.5, 0.3333, 0.2216], ["N", 0.6667, 0.6667, 0.2216], ["N", 0.8333, 1.0, 0.2216], ["N", 0.6667, 0.1667, 0.2216], ["N", 0.8333, 0.5, 0.2216], ["N", 0.0, 0.8333, 0.2216], ["N", 1.0, 0.3333, 0.2216], ["H", 0.3333, 1.0, 0.2421], ["H", 0.1667, 0.1667, 0.2421], ["H", 0.3333, 0.5, 0.2421], ["H", 0.5, 0.8333, 0.2421], ["H", 0.6667, 0.6667, 0.2421], ["H", 0.6667, 0.1667, 0.2421], ["H", 0.8333, 0.5, 0.2421], ["H", 0.0, 0.8333, 0.2421], ["H", 1.0, 0.3333, 0.2421], ["O", 0.9093, 0.7926, 0.8969], ["Pr", 0.5145, 0.517, 0.7543], ["Pr", 0.7112, 0.1659, 0.8747], ["Pr", 0.4775, 0.1655, 0.7472], ["Pr", 0.2038, 0.6385, 0.8145], ["O", 0.5174, 0.9869, 0.6044], ["O", 0.6421, 0.5157, 0.7932], ["N", 0.0127, 0.9727, 0.804], ["Pr", 0.968, 0.6066, 0.8733], ["O", 0.6698, 0.9208, 0.6649], ["O", 0.8713, 0.6814, 0.6745], ["Pr", 0.4904, 0.8855, 0.6925], ["O", 0.6955, 0.1835, 0.9215], ["O", 0.2567, 0.3561, 0.8937], ["Pr", 0.1135, 0.841, 0.6889], ["Be", 0.1654, 0.1928, 0.9006], ["Pr", 0.4442, 0.274, 0.8734], ["O", 0.1933, 0.3565, 0.604], ["O", 0.6397, 0.3113, 0.6496], ["Pr", 0.813, 0.435, 0.7961], ["O", 0.9788, 0.9882, 0.5998], ["N", 0.9803, 0.5147, 0.9587], ["O", 0.1474, 0.3341, 0.9634], ["N", 0.8761, 0.1056, 0.8526], ["N", 0.5598, 0.4067, 0.7149], ["Pr", 0.0474, 0.8354, 0.7642], ["N", 0.361, 0.5745, 0.7789], ["O", 0.7988, 0.1519, 0.9664], ["N", 0.7373, 0.8445, 0.9595], ["O", 0.2684, 0.4053, 0.7235], ["N", 0.9971, 0.2809, 0.7777], ["Pr", 0.1405, 0.4801, 0.7507], ["N", 0.7811, 0.8187, 0.8429], ["Pr", 0.0328, 0.9874, 0.8533], ["N", 0.4848, 0.4384, 0.8383], ["N", 0.4147, 0.2523, 0.7879], ["O", 0.5623, 0.7347, 0.7195], ["O", 0.9733, 0.3795, 0.7146], ["Pr", 0.9668, 0.9137, 0.9372], ["Pr", 0.4735, 0.2055, 0.6818], ["Pr", 0.7164, 0.4462, 0.9367], ["O", 0.5636, 0.5845, 0.6456], ["Pr", 0.1594, 0.5198, 0.6352], ["Be", 0.5098, 0.3897, 0.8079], ["Be", 0.8391, 0.9859, 0.6007], ["N", 0.4331, 0.8368, 0.8171], ["Pr", 0.3923, 0.8221, 0.8678], ["N", 0.7153, 0.8497, 0.7881], ["O", 0.9799, 0.4773, 0.8374], ["Pr", 0.1776, 0.2153, 0.7921], ["O", 0.1365, 0.8118, 0.9599], ["O", 0.841, 0.1282, 0.6014], ["Pr", 0.5588, 0.8476, 0.9342], ["Pr", 0.8103, 0.1001, 0.8044], ["O", 0.705, 0.2268, 0.8251], ["O", 0.2381, 0.9622, 0.7363], ["O", 0.0505, 0.0008, 0.6756], ["Pr", 0.7928, 0.2204, 0.6395], ["O", 0.4832, 0.3113, 0.9178], ["O", 0.6287, 0.2689, 0.9659], ["O", 0.6409, 0.9117, 0.8794], ["Pr", 0.7983, 0.1818, 0.7375], ["Pr", 0.4421, 0.5211, 0.6873], ["Pr", 0.5445, 0.6689, 0.8191], ["Be", 0.3429, 0.5143, 0.8826], ["Pr", 0.4731, 0.0721, 0.8138], ["O", 0.0208, 0.132, 0.9134], ["N", 0.5931, 0.1181, 0.709], ["O", 0.7603, 0.377, 0.7528], ["O", 0.051, 0.6331, 0.7787], ["O", 0.2884, 0.158, 0.9625], ["N", 0.6799, 0.5082, 0.589], ["Pr", 0.0874, 0.2282, 0.6961], ["Pr", 0.8025, 0.4949, 0.7123], ["O", 0.0944, 0.7743, 0.5985], ["O", 0.3481, 0.9659, 0.6699], ["O", 0.2193, 0.0965, 0.8906], ["N", 0.5964, 0.072, 0.7734], ["O", 0.3217, 0.3005, 0.6641], ["Pr", 0.5064, 0.3782, 0.6232], ["Pr", 0.5399, 0.7678, 0.6286], ["O", 0.1987, 0.2554, 0.8381], ["O", 0.9263, 0.4418, 0.6236], ["N", 0.8552, 0.6826, 0.9605], ["N", 0.3041, 0.5417, 0.8519], ["Be", 0.3282, 0.4109, 0.8413], ["N", 0.574, 0.526, 0.9622], ["Pr", 0.9038, 0.6375, 0.6295], ["O", 0.0287, 0.4638, 0.898], ["Be", 0.7583, 0.9433, 0.8581], ["O", 0.7093, 0.8415, 0.5968], ["O", 0.8935, 0.0533, 0.7168], ["O", 0.0203, 0.2778, 0.6552], ["Be", 0.6663, 0.1542, 0.9546], ["O", 0.4549, 0.6217, 0.9016], ["Pr", 0.5244, 0.8338, 0.7665], ["Pr", 0.6799, 0.6672, 0.881], ["Pr", 0.3865, 0.0776, 0.9338], ["O", 0.3624, 0.6631, 0.6655], ["Pr", 0.1955, 0.6526, 0.9336], ["Be", 0.7086, 0.6833, 0.9607], ["O", 0.5201, 0.0052, 0.9617], ["N", 0.3677, 0.6621, 0.9582], ["O", 0.167, 0.7689, 0.8521], ["O", 0.1175, 0.7143, 0.6505], ["Be", 0.84, 0.8645, 0.8092], ["Pr", 0.3642, 0.4249, 0.9412], ["Pr", 0.1335, 0.1565, 0.6299], ["Pr", 0.8052, 0.8479, 0.6948], ["Be", 0.9877, 0.6659, 0.9606], ["O", 0.356, 0.8624, 0.9124], ["Pr", 0.9621, 0.2878, 0.9366], ["Pr", 0.0644, 0.344, 0.8611], ["N", 0.3245, 0.1492, 0.6066], ["Pr", 0.3008, 0.9185, 0.6221], ["O", 0.7219, 0.4792, 0.883], ["O", 0.9148, 0.7371, 0.7275], ["O", 0.3254, 0.6779, 0.603], ["O", 0.4833, 0.0793, 0.8634]]}, "structure_after_r2scan": {"lattice_angstrom": [[9.567, 5.524, 0.0], [-9.567, 5.524, 0.0], [0.0, 0.0, 49.762]], "sites_fractional": [["Ga", 0.9929, 0.4936, 0.5674], ["Ga", 0.1496, 0.8211, 0.5636], ["Ga", 0.0014, 0.9985, 0.5633], ["Ga", 0.1737, 0.3385, 0.567], ["Ga", 0.3332, 0.6687, 0.5654], ["Ga", 0.3286, 0.162, 0.5691], ["Ga", 0.5156, 0.5028, 0.5615], ["Ga", 0.6696, 0.835, 0.5604], ["Ga", 0.5031, 0.0015, 0.5673], ["Ga", 0.6666, 0.3531, 0.5641], ["Ga", 0.8154, 0.6531, 0.5622], ["Ga", 0.8335, 0.1668, 0.5641], ["N", 0.1616, 0.6588, 0.5524], ["N", 0.3277, 0.9927, 0.5539], ["N", 0.1679, 0.1686, 0.5524], ["N", 0.3415, 0.504, 0.5527], ["N", 0.5, 0.8361, 0.5515], ["N", 0.4909, 0.3244, 0.5503], ["N", 0.6653, 0.6711, 0.5473], ["N", 0.8364, 0.0049, 0.5496], ["N", 0.6668, 0.1755, 0.5539], ["N", 0.8406, 0.5002, 0.5498], ["N", 0.9871, 0.8262, 0.5505], ["N", 0.0029, 0.3341, 0.5534], ["Ga", 0.1648, 0.6643, 0.5126], ["Ga", 0.333, 1.0, 0.5134], ["Ga", 0.1682, 0.1679, 0.5129], ["Ga", 0.3344, 0.5006, 0.5125], ["Ga", 0.4992, 0.8339, 0.5121], ["Ga", 0.4977, 0.3307, 0.5115], ["Ga", 0.6666, 0.6673, 0.5095], ["Ga", 0.8346, 0.0011, 0.5111], ["Ga", 0.6661, 0.1678, 0.513], ["Ga", 0.8356, 0.4999, 0.5111], ["Ga", 0.9981, 0.8327, 0.5115], ["Ga", 0.001, 0.3347, 0.5129], ["N", 0.0, 0.5, 0.4988], ["N", 0.1667, 0.8333, 0.4988], ["N", 0.0, 0.0, 0.4988], ["N", 0.1667, 0.3333, 0.4988], ["N", 0.3333, 0.6667, 0.4988], ["N", 0.3333, 0.1667, 0.4988], ["N", 0.5, 0.5, 0.4988], ["N", 0.6667, 0.8333, 0.4988], ["N", 0.5, 0.0, 0.4988], ["N", 0.6667, 0.3333, 0.4988], ["N", 0.8333, 0.6667, 0.4988], ["N", 0.8333, 0.1667, 0.4988], ["Ga", 0.0, 0.5, 0.4595], ["Ga", 0.1667, 0.8333, 0.4595], ["Ga", 0.0, 0.0, 0.4595], ["Ga", 0.1667, 0.3333, 0.4595], ["Ga", 0.3333, 0.6667, 0.4595], ["Ga", 0.3333, 0.1667, 0.4595], ["Ga", 0.5, 0.5, 0.4595], ["Ga", 0.6667, 0.8333, 0.4595], ["Ga", 0.5, 0.0, 0.4595], ["Ga", 0.6667, 0.3333, 0.4595], ["Ga", 0.8333, 0.6667, 0.4595], ["Ga", 0.8333, 0.1667, 0.4595], ["N", 0.1667, 0.6667, 0.4466], ["N", 0.3333, 1.0, 0.4466], ["N", 0.1667, 0.1667, 0.4466], ["N", 0.3333, 0.5, 0.4466], ["N", 0.5, 0.8333, 0.4466], ["N", 0.5, 0.3333, 0.4466], ["N", 0.6667, 0.6667, 0.4466], ["N", 0.8333, 1.0, 0.4466], ["N", 0.6667, 0.1667, 0.4466], ["N", 0.8333, 0.5, 0.4466], ["N", 0.0, 0.8333, 0.4466], ["N", 1.0, 0.3333, 0.4466], ["Ga", 0.1667, 0.6667, 0.4073], ["Ga", 0.3333, 1.0, 0.4073], ["Ga", 0.1667, 0.1667, 0.4073], ["Ga", 0.3333, 0.5, 0.4073], ["Ga", 0.5, 0.8333, 0.4073], ["Ga", 0.5, 0.3333, 0.4073], ["Ga", 0.6667, 0.6667, 0.4073], ["Ga", 0.8333, 1.0, 0.4073], ["Ga", 0.6667, 0.1667, 0.4073], ["Ga", 0.8333, 0.5, 0.4073], ["Ga", 0.0, 0.8333, 0.4073], ["Ga", 1.0, 0.3333, 0.4073], ["N", 0.0, 0.5, 0.3944], ["N", 0.1667, 0.8333, 0.3944], ["N", 0.0, 0.0, 0.3944], ["N", 0.1667, 0.3333, 0.3944], ["N", 0.3333, 0.6667, 0.3944], ["N", 0.3333, 0.1667, 0.3944], ["N", 0.5, 0.5, 0.3944], ["N", 0.6667, 0.8333, 0.3944], ["N", 0.5, 0.0, 0.3944], ["N", 0.6667, 0.3333, 0.3944], ["N", 0.8333, 0.6667, 0.3944], ["N", 0.8333, 0.1667, 0.3944], ["Ga", 0.0, 0.5, 0.3551], ["Ga", 0.1667, 0.8333, 0.3551], ["Ga", 0.0, 0.0, 0.3551], ["Ga", 0.1667, 0.3333, 0.3551], ["Ga", 0.3333, 0.6667, 0.3551], ["Ga", 0.3333, 0.1667, 0.3551], ["Ga", 0.5, 0.5, 0.3551], ["Ga", 0.6667, 0.8333, 0.3551], ["Ga", 0.5, 0.0, 0.3551], ["Ga", 0.6667, 0.3333, 0.3551], ["Ga", 0.8333, 0.6667, 0.3551], ["Ga", 0.8333, 0.1667, 0.3551], ["N", 0.1667, 0.6667, 0.3422], ["N", 0.3333, 1.0, 0.3422], ["N", 0.1667, 0.1667, 0.3422], ["N", 0.3333, 0.5, 0.3422], ["N", 0.5, 0.8333, 0.3422], ["N", 0.5, 0.3333, 0.3422], ["N", 0.6667, 0.6667, 0.3422], ["N", 0.8333, 1.0, 0.3422], ["N", 0.6667, 0.1667, 0.3422], ["N", 0.8333, 0.5, 0.3422], ["N", 0.0, 0.8333, 0.3422], ["N", 1.0, 0.3333, 0.3422], ["H", 0.3333, 1.0, 0.3217], ["H", 0.1667, 0.1667, 0.3217], ["H", 0.3333, 0.5, 0.3217], ["H", 0.5, 0.8333, 0.3217], ["H", 0.6667, 0.6667, 0.3217], ["H", 0.6667, 0.1667, 0.3217], ["H", 0.8333, 0.5, 0.3217], ["H", 0.0, 0.8333, 0.3217], ["H", 1.0, 0.3333, 0.3217], ["Ga", 0.9955, 0.498, 0.9967], ["Ga", 0.1688, 0.8317, 0.9983], ["Ga", 0.0003, 0.0006, 0.0081], ["Ga", 0.1636, 0.3359, 0.9997], ["Ga", 0.3419, 0.6644, 0.9953], ["Ga", 0.3287, 0.1678, 0.9987], ["Ga", 0.5118, 0.5038, 0.9986], ["Ga", 0.6773, 0.838, 0.9963], ["Ga", 0.5036, 0.998, 0.9992], ["Ga", 0.6582, 0.3243, 0.0014], ["Ga", 0.8327, 0.6643, 0.9994], ["Ga", 0.8301, 0.1677, 0.0022], ["N", 0.1701, 0.6653, 0.0107], ["N", 0.3338, 0.9997, 0.0107], ["N", 0.1657, 0.1697, 0.0136], ["N", 0.3379, 0.4985, 0.0115], ["N", 0.5062, 0.8325, 0.011], ["N", 0.4948, 0.3303, 0.0131], ["N", 0.6729, 0.6726, 0.0132], ["N", 0.8339, 0.0019, 0.0137], ["N", 0.6623, 0.162, 0.0148], ["N", 0.8285, 0.4958, 0.0125], ["N", 0.0031, 0.8327, 0.0128], ["N", 0.9982, 0.3362, 0.0128], ["Ga", 0.1678, 0.6656, 0.0505], ["Ga", 0.3338, 0.9999, 0.0511], ["Ga", 0.1691, 0.1698, 0.053], ["Ga", 0.3349, 0.501, 0.051], ["Ga", 0.5006, 0.8324, 0.0507], ["Ga", 0.4994, 0.3337, 0.0519], ["Ga", 0.6672, 0.6676, 0.0518], ["Ga", 0.8303, 0.9993, 0.0531], ["Ga", 0.6652, 0.1659, 0.053], ["Ga", 0.8331, 0.4991, 0.0516], ["Ga", 0.0004, 0.8306, 0.0528], ["Ga", 0.0002, 0.335, 0.0519], ["N", 0.0, 0.5, 0.0651], ["N", 0.1667, 0.8333, 0.0651], ["N", 0.0, 0.0, 0.0651], ["N", 0.1667, 0.3333, 0.0651], ["N", 0.3333, 0.6667, 0.0651], ["N", 0.3333, 0.1667, 0.0651], ["N", 0.5, 0.5, 0.0651], ["N", 0.6667, 0.8333, 0.0651], ["N", 0.5, 0.0, 0.0651], ["N", 0.6667, 0.3333, 0.0651], ["N", 0.8333, 0.6667, 0.0651], ["N", 0.8333, 0.1667, 0.0651], ["Ga", 0.0, 0.5, 0.1044], ["Ga", 0.1667, 0.8333, 0.1044], ["Ga", 0.0, 0.0, 0.1044], ["Ga", 0.1667, 0.3333, 0.1044], ["Ga", 0.3333, 0.6667, 0.1044], ["Ga", 0.3333, 0.1667, 0.1044], ["Ga", 0.5, 0.5, 0.1044], ["Ga", 0.6667, 0.8333, 0.1044], ["Ga", 0.5, 0.0, 0.1044], ["Ga", 0.6667, 0.3333, 0.1044], ["Ga", 0.8333, 0.6667, 0.1044], ["Ga", 0.8333, 0.1667, 0.1044], ["N", 0.1667, 0.6667, 0.1172], ["N", 0.3333, 1.0, 0.1172], ["N", 0.1667, 0.1667, 0.1172], ["N", 0.3333, 0.5, 0.1172], ["N", 0.5, 0.8333, 0.1172], ["N", 0.5, 0.3333, 0.1172], ["N", 0.6667, 0.6667, 0.1172], ["N", 0.8333, 1.0, 0.1172], ["N", 0.6667, 0.1667, 0.1172], ["N", 0.8333, 0.5, 0.1172], ["N", 0.0, 0.8333, 0.1172], ["N", 1.0, 0.3333, 0.1172], ["Ga", 0.1667, 0.6667, 0.1566], ["Ga", 0.3333, 1.0, 0.1566], ["Ga", 0.1667, 0.1667, 0.1566], ["Ga", 0.3333, 0.5, 0.1566], ["Ga", 0.5, 0.8333, 0.1566], ["Ga", 0.5, 0.3333, 0.1566], ["Ga", 0.6667, 0.6667, 0.1566], ["Ga", 0.8333, 1.0, 0.1566], ["Ga", 0.6667, 0.1667, 0.1566], ["Ga", 0.8333, 0.5, 0.1566], ["Ga", 0.0, 0.8333, 0.1566], ["Ga", 1.0, 0.3333, 0.1566], ["N", 0.0, 0.5, 0.1694], ["N", 0.1667, 0.8333, 0.1694], ["N", 0.0, 0.0, 0.1694], ["N", 0.1667, 0.3333, 0.1694], ["N", 0.3333, 0.6667, 0.1694], ["N", 0.3333, 0.1667, 0.1694], ["N", 0.5, 0.5, 0.1694], ["N", 0.6667, 0.8333, 0.1694], ["N", 0.5, 0.0, 0.1694], ["N", 0.6667, 0.3333, 0.1694], ["N", 0.8333, 0.6667, 0.1694], ["N", 0.8333, 0.1667, 0.1694], ["Ga", 0.0, 0.5, 0.2088], ["Ga", 0.1667, 0.8333, 0.2088], ["Ga", 0.0, 0.0, 0.2088], ["Ga", 0.1667, 0.3333, 0.2088], ["Ga", 0.3333, 0.6667, 0.2088], ["Ga", 0.3333, 0.1667, 0.2088], ["Ga", 0.5, 0.5, 0.2088], ["Ga", 0.6667, 0.8333, 0.2088], ["Ga", 0.5, 0.0, 0.2088], ["Ga", 0.6667, 0.3333, 0.2088], ["Ga", 0.8333, 0.6667, 0.2088], ["Ga", 0.8333, 0.1667, 0.2088], ["N", 0.1667, 0.6667, 0.2216], ["N", 0.3333, 1.0, 0.2216], ["N", 0.1667, 0.1667, 0.2216], ["N", 0.3333, 0.5, 0.2216], ["N", 0.5, 0.8333, 0.2216], ["N", 0.5, 0.3333, 0.2216], ["N", 0.6667, 0.6667, 0.2216], ["N", 0.8333, 1.0, 0.2216], ["N", 0.6667, 0.1667, 0.2216], ["N", 0.8333, 0.5, 0.2216], ["N", 0.0, 0.8333, 0.2216], ["N", 1.0, 0.3333, 0.2216], ["H", 0.3333, 1.0, 0.2421], ["H", 0.1667, 0.1667, 0.2421], ["H", 0.3333, 0.5, 0.2421], ["H", 0.5, 0.8333, 0.2421], ["H", 0.6667, 0.6667, 0.2421], ["H", 0.6667, 0.1667, 0.2421], ["H", 0.8333, 0.5, 0.2421], ["H", 0.0, 0.8333, 0.2421], ["H", 1.0, 0.3333, 0.2421], ["O", 0.8992, 0.788, 0.8938], ["Pr", 0.4775, 0.474, 0.7559], ["Pr", 0.7027, 0.1847, 0.8735], ["Pr", 0.4539, 0.143, 0.7466], ["Pr", 0.1947, 0.6568, 0.8157], ["O", 0.5125, 0.9899, 0.6045], ["O", 0.6413, 0.5184, 0.7946], ["N", 0.9997, 0.9678, 0.805], ["Pr", 0.9683, 0.6127, 0.8748], ["O", 0.6766, 0.9726, 0.6588], ["O", 0.8691, 0.7054, 0.6718], ["Pr", 0.4957, 0.9184, 0.6877], ["O", 0.6922, 0.1953, 0.9217], ["O", 0.2368, 0.3559, 0.8945], ["Pr", 0.1046, 0.8584, 0.6877], ["Be", 0.1432, 0.1908, 0.9018], ["Pr", 0.4038, 0.2571, 0.872], ["O", 0.1912, 0.3672, 0.6037], ["O", 0.6527, 0.3365, 0.6477], ["Pr", 0.809, 0.444, 0.7958], ["O", 0.9828, 0.9975, 0.6006], ["N", 0.9761, 0.5141, 0.9586], ["O", 0.145, 0.3352, 0.963], ["N", 0.8649, 0.1129, 0.8534], ["N", 0.5605, 0.4427, 0.7114], ["Pr", 0.0287, 0.8337, 0.7639], ["N", 0.3678, 0.5974, 0.777], ["O", 0.7979, 0.1574, 0.9662], ["N", 0.7298, 0.8415, 0.9587], ["O", 0.266, 0.4094, 0.7254], ["N", 0.9925, 0.2876, 0.7799], ["Pr", 0.1337, 0.484, 0.7529], ["N", 0.7597, 0.8247, 0.843], ["Pr", 0.0071, 0.9802, 0.8548], ["N", 0.4845, 0.4512, 0.8398], ["N", 0.4049, 0.2675, 0.7863], ["O", 0.5676, 0.7809, 0.713], ["O", 0.9863, 0.391, 0.7145], ["Pr", 0.9583, 0.9078, 0.9343], ["Pr", 0.4807, 0.2382, 0.6803], ["Pr", 0.7076, 0.4429, 0.9354], ["O", 0.5633, 0.6064, 0.6463], ["Pr", 0.1613, 0.5371, 0.6336], ["Be", 0.5091, 0.4013, 0.8093], ["Be", 0.8393, 0.9863, 0.6007], ["N", 0.4312, 0.8504, 0.8189], ["Pr", 0.3874, 0.8398, 0.8672], ["N", 0.7114, 0.8572, 0.7872], ["O", 0.9726, 0.486, 0.8379], ["Pr", 0.1582, 0.2059, 0.7946], ["O", 0.1311, 0.8094, 0.9599], ["O", 0.8334, 0.1246, 0.6007], ["Pr", 0.555, 0.8465, 0.9321], ["Pr", 0.7989, 0.1025, 0.8042], ["O", 0.6971, 0.234, 0.8237], ["O", 0.2246, 0.9511, 0.7369], ["O", 0.0451, 0.0227, 0.6742], ["Pr", 0.7909, 0.2253, 0.6367], ["O", 0.4736, 0.3092, 0.9154], ["O", 0.6205, 0.2667, 0.9658], ["O", 0.6276, 0.9286, 0.881], ["Pr", 0.79, 0.2045, 0.7357], ["Pr", 0.4375, 0.5459, 0.6873], ["Pr", 0.5279, 0.6829, 0.8172], ["Be", 0.3335, 0.5156, 0.883], ["Pr", 0.4709, 0.0778, 0.8121], ["O", 0.0005, 0.1275, 0.9149], ["N", 0.5854, 0.1453, 0.7083], ["O", 0.7743, 0.4049, 0.751], ["O", 0.0443, 0.6418, 0.7797], ["O", 0.2875, 0.1592, 0.9626], ["N", 0.6766, 0.5136, 0.5894], ["Pr", 0.081, 0.2527, 0.696], ["Pr", 0.7958, 0.5226, 0.7107], ["O", 0.0955, 0.7913, 0.5991], ["O", 0.3381, 0.9943, 0.6686], ["O", 0.1918, 0.0896, 0.8922], ["N", 0.5899, 0.0751, 0.7709], ["O", 0.3163, 0.3243, 0.6642], ["Pr", 0.5097, 0.4009, 0.6235], ["Pr", 0.5383, 0.7862, 0.6272], ["O", 0.2013, 0.2632, 0.8396], ["O", 0.9421, 0.4614, 0.6097], ["N", 0.8489, 0.6796, 0.9597], ["N", 0.2989, 0.551, 0.8522], ["Be", 0.3269, 0.4234, 0.8415], ["N", 0.5687, 0.5231, 0.9619], ["Pr", 0.904, 0.6512, 0.6276], ["O", 0.0288, 0.4692, 0.8985], ["Be", 0.7407, 0.95, 0.8594], ["O", 0.7129, 0.8398, 0.5966], ["O", 0.8822, 0.0747, 0.7151], ["O", 0.0145, 0.3004, 0.6536], ["Be", 0.6658, 0.1572, 0.9544], ["O", 0.4573, 0.6134, 0.9014], ["Pr", 0.5354, 0.8366, 0.7606], ["Pr", 0.6593, 0.6413, 0.8764], ["Pr", 0.3943, 0.0844, 0.9341], ["O", 0.3643, 0.6939, 0.6631], ["Pr", 0.1937, 0.6569, 0.9338], ["Be", 0.702, 0.6808, 0.9598], ["O", 0.5221, 0.0049, 0.9612], ["N", 0.3649, 0.6598, 0.9575], ["O", 0.1592, 0.7812, 0.8512], ["O", 0.109, 0.7163, 0.6507], ["Be", 0.8261, 0.8654, 0.8095], ["Pr", 0.3592, 0.422, 0.9403], ["Pr", 0.135, 0.174, 0.6306], ["Pr", 0.8025, 0.8718, 0.692], ["Be", 0.9821, 0.6644, 0.9599], ["O", 0.3474, 0.8674, 0.913], ["Pr", 0.958, 0.2941, 0.9361], ["Pr", 0.0579, 0.3519, 0.8599], ["N", 0.3277, 0.1644, 0.6076], ["Pr", 0.2992, 0.9373, 0.6224], ["O", 0.7262, 0.4727, 0.8834], ["O", 0.9082, 0.7605, 0.7247], ["O", 0.3279, 0.6837, 0.6023], ["O", 0.4695, 0.089, 0.8623]]}, "definitions": "The barrier for holes is the channel's valence edge less the insulator's, and that for electrons is the insulator's conduction edge less the channel's. By our own rule, the glass's valence edge passes over one filled level for every 20 anions, which in oxides usually puts it 0.2 to 0.7 eV under the highest, and with nitrogen can put it further. Its conduction edge passes over up to as many empty levels that are spread over fewer than ten atoms.", "run_times": ["r²SCAN and HSE06 on the channel's crystal in our DFT code (4 atoms): 11 s on 16 vCPUs (Intel Xeon).", "melt, quench and vibrations of the glass with PET-MAD, 6 runs (100 atoms): 1,668 to 1,767 s each on 4 vCPUs (AMD EPYC).", "r²SCAN relaxation of the glass in our DFT code, 6 runs (100 atoms): 410 to 947 s each on 16 vCPUs (AMD EPYC, Intel Xeon).", "levels of the glass in our DFT code, once with HSE06 and twice with dielectric-dependent PBE0, 6 runs (100 atoms): 228 to 587 s each on 16 vCPUs (AMD EPYC, Intel Xeon).", "melt and quench of the insulator on the channel with PET-MAD, 10 runs (287 atoms): 1,075 to 1,785 s each on 16 vCPUs (AMD EPYC).", "r²SCAN relaxation of the stack in our DFT code, 10 runs (377 atoms): 597 to 1,697 s each on 16 vCPUs (AMD EPYC, Intel Xeon)."]}